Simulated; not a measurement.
{"property": "how strain changes a point defect's energies", "host": "L1₂ Al3Sc", "formula": "Al3Sc", "defect": "Sb on a site of Al", "symbol": "Sb_Al", "method": "Plane-wave PAW DFT, in a supercell of 108 sites with 6×6×6 k-points, Methfessel–Paxton smearing of 0.2 eV and the defect's own symmetry, at 0 K and without vibrations, dispersion or spin–orbit coupling. It started on that site and was rattled and relaxed, and no other site was searched. PBEsol relaxed the atoms to 0.005 eV/Å without strain, and to 0.01 at each strain of the series. r²SCAN and RPBE each moved the atoms again, without strain. Each method has its own lattice and elastic constants, and its cutoff's middle is 390 eV in PBEsol, 450 eV in r²SCAN and 390 eV in RPBE. Each relaxed cell was searched for lower electronic states of that symmetry. A strained one starts from the unstrained structure and magnetic order, so another form may come lower under strain. Dipoles come from the stress less the perfect supercell's, averaged over the defect's own symmetry.", "known_error": "On about 4×4×4 k-points the main method (PBEsol, or RPBE in Fe, Co and Ni) missed 63 measured volumes of solutes and vacancies in elemental metals by just over 25% of their mean size on average, with every clear sign right, which narrowly fails a mark that was set beforehand. It was worst in iron and for both vacancies that were checked, whose contractions came out about twice the measured ones. No compound was checked. The series' departures from straight lines depend on the k-mesh, and are unsure.", "definitions": "Strain and stress are positive in tension. The conventional cell's a lies along x and its b in the plane of x and y, and tensors are listed as xx, yy, zz, yz, xz and xy. The elastic dipole is minus the formation energy's slope in the strain, with the atoms' chemical potentials fixed. The relaxation volume is that energy's slope in the pressure, where 1 Å³ is 6.24 meV/GPa. It's the crystal's change of volume at a fixed number of sites. An atom's listed neighbours are only its nearest, and may leave out bonds that are over about a tenth longer. Under biaxial strain the crystal is a film on the named plane with a free face, and under uniaxial stress a bar along the named direction with free sides, both by linear elasticity. Slopes are for the printed orientation under each equivalent plane or direction. The series takes at each sign the one that lowers the energy most, as if the defect could turn.", "notes": [], "host_crystal": {"space_group": "Pm-3m", "a_b_c_Å": {"PBEsol": [4.071, 4.071, 4.071], "r²SCAN": [4.086, 4.086, 4.086], "RPBE": [4.138, 4.138, 4.138]}, "volume_per_atom_Å3": {"PBEsol": 16.87, "r²SCAN": 17.06, "RPBE": 17.71}, "bulk_modulus_GPa": {"PBEsol": 92, "r²SCAN": 94, "RPBE": 83}, "elastic_constants_in_PBEsol_GPa": {"C11": 192, "C12": 42, "C44": 78}}, "structure_in_PBEsol": {"point_group_within_0.04_Å": "4/mmm", "in_words": "One Sb has 4 Sc at 2.87 Å and 8 Al at 2.98 Å, and lies on a site of Al, which in the perfect crystal has 12 neighbours at a mean 2.88 Å.", "nearest_atoms_Å": ["Sb 0.00 0.00 0.00", "Sc 0.00 -2.03 -2.03", "Sc 0.00 -2.03 2.03", "Sc 0.00 2.03 -2.03", "Sc 0.00 2.03 2.03", "Al 2.10 -2.11 0.00", "Al 2.10 0.00 -2.11", "Al 2.10 0.00 2.11", "Al -2.10 -2.11 0.00", "Al -2.10 0.00 -2.11", "Al 2.10 2.11 0.00", "Al -2.10 0.00 2.11", "Al -2.10 2.11 0.00"]}, "Bader_charges_and_volumes_in_PBEsol": "Sb -1.46 e and 28.3 Å³; the perfect host's Al -0.36 e and 18.4 Å³; the perfect host's Sc +1.09 e and 12.2 Å³", "elastic_dipole_eV": {"PBEsol": [4.6, 4.4, 4.4, 0.0, 0.0, 0.0], "r²SCAN": [4.6, 4.6, 4.6, 0.0, 0.0, 0.0], "RPBE": [4.9, 4.8, 4.8, 0.0, 0.0, 0.0]}, "relaxation_volume_Å3": {"PBEsol": 7.7, "r²SCAN": 7.8, "RPBE": 9.4}, "slopes_of_the_formation_energy": {"meV_per_%_of_biaxial_strain": {"(0 0 1), (0 1 0)": {"PBEsol": -70, "r²SCAN": -73, "RPBE": -76}, "(1 0 0)": {"PBEsol": -67, "r²SCAN": -73, "RPBE": -75}}, "meV_per_%_of_strain_under_uniaxial_stress": {"[1 0 0]": {"PBEsol": -30, "r²SCAN": -30, "RPBE": -32}, "[0 1 0], [0 0 1]": {"PBEsol": -28, "r²SCAN": -30, "RPBE": -31}}}, "agreement_of_the_methods": "Each of the defect's volumes and slopes has 3 methods. Of the 5 that aren't close to zero, they agree on every sign, and their range is a median 10% of the largest size.", "series_in_PBEsol": {"hydrostatic_pressure": {"volume_change_%": [-1.5, 0.0, 1.5], "pressure_GPa": [1.42, 0.0, -1.33], "defect": {"change_in_formation_energy_meV": [67, 0, -66], "mean_distance_from_Sb_to_its_4_nearest_Sc_Å": [2.858, 2.873, 2.887]}}, "biaxial_strain_on_(0 0 1)_unless_another_is_named": {"strain_%": [-2.0, -1.0, 0.0, 1.0, 2.0], "stress_GPa": [-4.75, -2.26, 0.0, 2.05, 3.88], "volume_change_per_unit_strain": 1.56, "defect": {"plane": ["(1 0 0)", "(1 0 0)", null, "(0 0 1)", "(0 0 1)"], "change_in_formation_energy_meV": [126, 65, 0, -74, -154], "mean_distance_from_Sb_to_its_4_nearest_Sc_Å": [2.818, 2.847, 2.873, 2.879, 2.886]}}, "uniaxial_stress_along_[1 0 0]_unless_another_is_named": {"strain_%": [-1.0, 0.0, 1.0], "stress_GPa": [-1.79, 0.0, 1.74], "volume_change_per_unit_strain": 0.64, "defect": {"direction": ["[0 1 0]", null, "[1 0 0]"], "change_in_formation_energy_meV": [26, 0, -33], "mean_distance_from_Sb_to_its_4_nearest_Sc_Å": [2.862, 2.873, 2.868]}}}, "run_times": ["PBEsol relaxation, in the DFT code (108 atoms): 22 s on 32 vCPUs (AMD EPYC 9755).", "PBEsol relaxation and search for lower states of the perfect supercell, in the DFT code (108 atoms): 32 s on 32 vCPUs (AMD EPYC).", "PBEsol relaxation and search for lower states, in the DFT code (108 atoms): 121 s on 32 vCPUs (Intel Xeon).", "PBEsol relaxations and searches for lower states under strain of the perfect supercell, in the DFT code, 5 runs (108 atoms): 64 to 221 s each on 32 vCPUs (AMD EPYC).", "PBEsol relaxations and searches for lower states under strain, in the DFT code, 3 runs (108 atoms): 245 to 834 s each on 32 vCPUs (Intel Xeon).", "r²SCAN relaxation and search for lower states of the perfect supercell, in the DFT code (108 atoms): 53 s on 32 vCPUs (AMD EPYC).", "r²SCAN relaxation and search for lower states, in the DFT code (108 atoms): 713 s on 32 vCPUs (Intel Xeon).", "RPBE relaxation and search for lower states of the perfect supercell, in the DFT code (108 atoms): 46 s on 32 vCPUs (AMD EPYC).", "RPBE relaxation and search for lower states, in the DFT code (108 atoms): 221 s on 32 vCPUs (Intel Xeon)."]}